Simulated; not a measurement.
{"formula": "Sc5Mg2Ir2Pd", "space_group": "P4/mbm", "property": "relaxed structure and formation energy", "method": {"name": "r²SCAN", "program": "dft", "known_error": "On alloys and other crystals with few anions or none in our tests, it missed measured formation enthalpies by 0.05 eV per atom and volumes by 1.5% on average. Its competing phases and elements may have used any of our builds. Put on one zero, their energies agreed within 0.13 meV per atom in nine of ten, but about one magnetic run in fifty ended in another state."}, "notes": ["A learned potential took the relaxation's first steps, and DFT finished it. No distortion of lower symmetry was looked for, except any that an order of spins or orbitals brings, so the crystal may be unstable against one.", "The values with spin–orbit coupling rest on a further run, with no atom moved. All the others leave it out.", "The hull is built from a list of measured and predicted phases of these elements, in the same method. Most of those were relaxed by a learned potential and then loosely by DFT, which in a few left the potential's cell as it was.", "In our tests the cohesive energies of 22 transition metals missed by 0.4 eV per atom on average, and a compound carries its elements' errors in proportion.", "The states at the Fermi level are averaged over about 0.1 eV.", "A label such as Sc1 counts that element's sites, in the structure's order.", "Our list of phases has no other structure of this formula, so none was compared."], "values": {"formation_energy_eV_per_atom": -0.626, "energy_above_hull_meV_per_atom": 87, "cohesive_energy_eV_per_atom": 4.82, "band_gap_eV": 0.0, "states_at_fermi_level_per_eV_per_atom": 0.97, "unenhanced_sommerfeld_coefficient_mJ_per_K2_per_mol_of_atoms": 2.28, "density_g_per_cm3": 6.13, "volume_Å3_per_atom": 20.7, "magnetic_order": "none", "formation_energy_with_spin_orbit_eV_per_atom": -0.617, "band_gap_with_spin_orbit_eV": 0.0, "states_at_fermi_level_with_spin_orbit_per_eV_per_atom": 0.85, "dimensions_of_bonding": 3, "is_polar": false, "nearest_neighbours_Å": {"Sc–Ir": 2.61, "Sc–Pd": 2.87, "Mg–Ir": 2.96}, "neighbours": {"Sc1": "4 Ir at 2.70 Å, 4 Mg at 3.23 Å and 6 Sc (2 at 3.38 and 4 at 3.43 Å)", "Sc2": "2 Ir at 2.61 Å (81° apart), 2 Pd at 2.87 Å, 5 Sc (2 at 3.28, 2 at 3.38 and 1 at 3.43 Å) and 4 Mg (2 at 3.30 and 2 at 3.49 Å)", "Mg": "3 Ir (1 at 2.96 and 2 at 3.47 Å), 10 Sc (2 at 3.23, 4 at 3.30 and 4 at 3.49 Å) and 2 Mg at 3.38 Å", "Ir": "6 Sc (4 at 2.61 and 2 at 2.70 Å), 3 Mg (1 at 2.96 and 2 at 3.47 Å) and 2 Ir at 3.38 Å", "Pd": "8 Sc at 2.87 Å [cube]"}, "shortest_distances_of_other_pairs_Å": {"Pd–Pd": 3.38}, "lowest_mixture_of_other_formulas": [{"formula": "Sc11Ir4", "space_group": "Fm-3m", "share_of_atoms": 0.391, "formation_energy_eV_per_atom": -0.746, "structure_is_from": "the Materials Project"}, {"formula": "Sc4Ir2Pd", "space_group": "R-3m", "share_of_atoms": 0.335, "formation_energy_eV_per_atom": -0.976, "structure_is_from": "Alexandria"}, {"formula": "Mg26Pd7", "space_group": "Fm-3", "share_of_atoms": 0.143, "formation_energy_eV_per_atom": -0.366, "structure_is_by_analogy": true}, {"formula": "ScMg4Pd", "space_group": "Cmmm", "share_of_atoms": 0.13, "formation_energy_eV_per_atom": -0.326, "structure_is_by_analogy": true}], "energy_above_that_mixture_meV_per_atom": 87}, "structure": {"cell": {"a": 11.064, "c": 3.382}, "sites": [["Sc", "2c", 0, 0.5, 0.5], ["Sc", "8j", 0.069, 0.1981, 0.5], ["Mg", "4g", 0.1761, 0.6761, 0], ["Ir", "4g", 0.3654, 0.8654, 0], ["Pd", "2a", 0, 0, 0]], "relaxed_in": "r²SCAN", "before_relaxation": {"source": "a calculated one from the Alexandria database", "space_group": "P4/mbm", "cell": {"a": 11.034, "c": 3.436}, "sites": [["Sc", "2c", 0, 0.5, 0.5], ["Sc", "8j", 0.0701, 0.1987, 0.5], ["Mg", "4g", 0.1752, 0.6752, 0], ["Ir", "4g", 0.3668, 0.8668, 0], ["Pd", "2a", 0, 0, 0]]}}, "notes_on_the_results": {"notes": ["The formation energy is relative to hcp Sc (ferromagnetic in r²SCAN, unlike the real metal; the moments lower that metal by about 40 meV per Sc atom), hcp Mg, fcc Ir and fcc Pd (ferromagnetic in r²SCAN, unlike the real metal; the moments lower that metal by about 10 meV per Pd atom).", "No lower state came from starting with parallel or opposed spins."]}, "run_times": {"relaxation_and_ground_state": ["The learned potential PET-MAD, first guess at the structure, which DFT may not use (20 atoms): 13 s on 4 vCPUs (Intel Xeon).", "r²SCAN single point, 2 runs (20 atoms): 26 s (108 k-points, light settings) and 43 s (20 k-points, spin-polarised) on 4 vCPUs.", "r²SCAN single point, 17 runs: from 12 s (20 atoms, 108 k-points, spin-polarised, light settings) to 49 s (40 atoms, 54 k-points, spin-polarised, light settings) on 16 vCPUs (Intel Xeon), summing to 6.3 min.", "r²SCAN relaxation (20 atoms, 108 k-points, 6 steps): 34 s on 16 vCPUs (Intel Xeon).", "r²SCAN single point with band energies (20 atoms, 108 k-points, bands at 84 k-points): 16 s on 16 vCPUs (Intel Xeon).", "r²SCAN single point with density of states (20 atoms, 81 k-points, 648-point k-mesh for the density of states): 14 s on 16 vCPUs (Intel Xeon).", "r²SCAN+SOC single point with density of states (20 atoms, 81 k-points, 648-point k-mesh for the density of states): 54 s on 16 vCPUs (Intel Xeon).", "Together these used 2.3 vCPU-hours."]}}